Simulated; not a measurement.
{"formula": "C10H8Br2CdN2", "space_group": "C2/c", "property": "effective masses", "method": {"name": "r²SCAN+rVV10 without spin–orbit coupling or phonons, as the bare bands' conductivity masses, averaged over each edge's carriers at 300 K", "program": "The DFT code and BoltzTraP2 26.3.1"}, "notes": ["A carrier's mass is the harmonic mean over directions.", "The distance to the next band is the least at one k-point, among the states within 0.1 eV of the edge.", "Coordinates of k are in the reciprocal axes of the conventional cell.", "The remaining notes are on the crystal's structure and ground state.", "The gap in r²SCAN+rVV10 is typically 20 to 30% too narrow, by our tests."], "caution": "Some of these results are doubtful; see the notes after them.", "structure": {"cell": {"a": 16.787, "b": 9.587, "c": 7.203, "beta": 106.9}, "sites": [["N", "8f", 0.0736, 0.2098, 0.3925], ["H", "8f", 0.0601, 0.138, 0.828], ["H", "8f", 0.1703, 0.3192, 0.5739], ["H", "8f", 0.1997, 0.126, 0.0594], ["H", "8f", 0.2584, 0.1068, 0.6884], ["Cd", "4e", 0, 0.4099, 0.25], ["C", "8f", 0.0416, 0.0856, 0.3224], ["C", "8f", 0.0857, 0.0375, 0.8831], ["C", "8f", 0.149, 0.2157, 0.5211], ["C", "8f", 0.1645, 0.0309, 0.0137], ["C", "8f", 0.1973, 0.098, 0.5843], ["Br", "8f", 0.1019, 0.4068, 0.9912]], "relaxed_in": "r²SCAN+rVV10", "starting_structure": "a measured one from the Crystallography Open Database"}, "values": {"electron_mass_mₑ": 3.9, "electron_masses_by_direction_mₑ": {"at 7° from c": 1.6, "at 7° from the normal to the bc plane": 12, "along b": 21}, "electron_density_of_states_mass_mₑ": 4.5, "effective_density_of_conduction_states_at_300_K_per_cm3": 2.4e+20, "conduction_bottom_at": "zone-boundary point k = (1, 0, 0)", "distance_to_the_next_conduction_band_eV": 0.49, "hole_mass_mₑ": 5.9, "hole_masses_by_direction_mₑ": {"at 2° from c": 2.4, "along b": 17, "at 2° from the normal to the bc plane": 33}, "hole_density_of_states_mass_mₑ": 12, "effective_density_of_valence_states_at_300_K_per_cm3": 9.9e+20, "valence_top_at": "near k = (0.92, 0.28, −0.17)", "distance_to_the_next_valence_band_eV": 0.02}, "ground_state": {"method": "r²SCAN+rVV10", "program": "dft", "energy_above_hull_meV_per_atom": 190, "magnetic_order": "none"}, "notes_on_the_results": {"notes": ["HSE06 puts the valence top at Γ, so the holes' masses may differ from these."], "on_the_method": {"known_error": "We have no test on bands as narrow as its electrons' and holes', whose masses depend strongly on the functional, and whose real carriers often hop as small polarons."}}, "run_times": {"this_property": ["r²SCAN+rVV10 single point with band energies, 6 runs (46 atoms, 24 k-points): from 8 s (bands at 1 k-point) to 47 s (bands at 320 k-points) on 16 vCPUs (AMD EPYC), summing to 3.0 min.", "BoltzTraP2, band interpolation and Boltzmann transport (46 atoms, 10 bands, 529 irreducible k-points): 6 s on 4 vCPUs (AMD EPYC).", "Together these used 48 vCPU-minutes."]}}